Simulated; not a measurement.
{"title": "A matched pair for the selective deposition of HfO₂: HfCl₄, with EtOH as the inhibitor, on Pt(111) and on SiO₂", "precursor": "HfCl₄ [hafnium tetrachloride]", "inhibitor": "EtOH [ethanol]", "co-reactant": "H₂O [water]", "series": ["Selective deposition: HfCl₄ [hafnium tetrachloride], after EtOH [ethanol], on two surfaces. The first is each member in turn, and the second is amorphous SiO₂ with 4.1 OH per nm²", "Selective deposition: HfCl₄ [hafnium tetrachloride], after each inhibitor, on two surfaces. The first is bare Pt(111), and the second is amorphous SiO₂ with 4.1 OH per nm²"], "method": "Plane-wave PAW DFT, on periodic slabs. Learned potentials quenched any glass and proposed the poses and paths, and r²SCAN+rVV10 refined the lowest, so it gives the structures, bond lengths and charges. The other functionals' energies are single points on those structures, with hybrids only where the slab has a gap. A lower pose or path may exist, and only a few sorts of first reaction were searched. On a layer those were up to three sorts at what is left of the surface, and one attack on the inhibitor.", "known_errors": "Such calculations failed our test of whether they predict a measured selectivity. A kinetic rule, which we fixed beforehand, turned their energies into a call of growth on one surface, on the other, or with no selectivity. It was right for 22 of 50 published cases (44%), where always saying “no selectivity” is right for 25. Of the 25 selective cases it got 6 and had 3 backwards, and it called 9 of the other 25 selective. Where all the functionals agreed it was right for 19 of 38. On 24 further cases it got 11, as does that same guess. This tests the slabs, the energies and that rule together, and says nothing of any one energy's accuracy. The simpler comparisons of rates that are given here weren't tested themselves, and neither they nor the methods' agreement should be read as a forecast of whether or where a film grows. Each surface is one small, ideal patch, which is taken to stay as it is. A rate is that of the most reactive site that was found, however scarce, so a face with few such sites can seem as reactive as one with many. Steps, grain boundaries, dirt, later reactions, the precursor's decomposition in the gas and the growth of nuclei are left out, so a ratio of first steps' rates isn't a film's selectivity. This method's transition states missed our check against measurements: r²SCAN+rVV10 put 18 of 19, mostly of small molecules on silicon and metals, lower against the gas than experiments do, and was off by 0.38 eV on average (76% of their mean size, or 3.7 decades in a rate at 250 °C), and rev-vdW-DF2 by 0.30 eV (59%). A second check judged r²SCAN+rVV10's mean errors by pass marks that we fixed beforehand. Its measurements are mostly of small molecules, and its desorptions mostly of weakly bound ones, near 200 K. The 55 free-energy barriers to desorption from metals were 22% off, mostly too high, which passes, but is no better than guessing one value for all (rev-vdW-DF2 was 30% off, mostly too low, and misses). Without Au and Ag r²SCAN+rVV10's error is 32%, which would miss. The 31 on bare oxides and graphite were 18% off, which passes (rev-vdW-DF2 was 29% off, and misses). The 20 prefactors of desorption were 1.5 decades off, mostly too high, which only just passes, but is no better than guessing one value for all. The 16 free-energy barriers to a first reaction on metals were 26% off, mostly too low, which misses (rev-vdW-DF2 was 26% off, mostly too low, and misses). The 14 free-energy barriers to a layer's decomposition on metals were 51% off, mostly too high, which misses, and is no better than guessing one value for all (rev-vdW-DF2 was 50% off, and misses). The worst was four times too high, in a perfect layer that left its fragments no free site, and 3 more layers gave no value. The 10 chances that a precursor reacts at a collision were 4.2 decades off, too high in 8, which misses, and is no better than guessing one value for all (rev-vdW-DF2 was 4.0 decades off, too high in 8, and misses). About half of those references are our estimates from the dose that saturates a face, whereas the calculation is for its best site. The 12 chances that H₂ or CH₄ reacts at a collision with a metal were 1.6 decades off, too high in 12, which passes (rev-vdW-DF2 was 1.0 decades off, too high in 10, and passes). The 43 full layers' densities were 27% off, which misses. On metals the outcome was right for 42 of 43 molecules that react on heating, and 18 of 27 that leave whole, which misses. Another 5 of its slowest cases hadn't ended. No rate was checked for a precursor of Mo, Ru or Hf, on a native oxide, or for any precursor on a layer. The SiO₂ slab isn't in its lowest form. The values here count from the slab as it was prepared, unless they say otherwise.", "definitions": "Energies are electronic ones, in eV, with no zero-point term. A binding energy, a top and a reaction energy count from the surface and the molecule apart, and are negative where they lie lower. A reaction's top is its highest saddle, or what stands in for one, and its products may lie higher still. Its barrier is that top above the whole molecule's bound state, as it's given. No barrier was searched between that state and the gas or a path's start, so the desorption barrier is taken as the binding's size. A reaction's values are those of the site where its path was followed, and its product may lie lower at another. A table of the fastest reaction's rates takes each method's own fastest at each temperature. But on a layer each reaction's way in from the gas was followed too, and gives the top where it's the harder step. A layer's loss counts from the intact layer, with any co-reactant apart. It's that of one of the better-held molecules, so a weaker one may go sooner, and the last ones later. A method that has no value for it is given r²SCAN+rVV10's in the fates. Those and the uptakes are a freshly dosed layer's, before any co-reactant. A star marks what is bound to the surface, and ·H a molecule or ligand that has taken up a hydrogen.", "rates": {"about": "Rates are by transition-state theory, from each named method's energies on r²SCAN+rVV10's structures, with a value for each temperature. The spread is the range of the methods' logarithms. rev-vdW-DF2 and optB88-vdW are close kin, so their agreement shows little. Gases are ideal, with their translation, rigid rotation, symmetry number and spin. Calculated vibrations are r²SCAN+rVV10's harmonic ones, of the whole molecule and of the surface's light atoms that it engages. A small imaginary one counts as real, and any under 50 cm⁻¹ is raised to that. Vibrations from the clean face are r²SCAN+rVV10's harmonic ones for the same sort of state without the inhibitor, so they leave out any entropy that crowding takes. Estimated vibrations come from a rule of ours, which turns a gas's rigid motions into soft vibrations and is fitted to calculated ones, so their prefactors are only typical ones. On 919 calculated states, most of them outside that fit, it misses the free energy's thermal part by 12% on average (about 13-fold in a rate at 280 °C), and by far more with bulky ligands, so it's shifted to match a like calculated state where there is one. Every site is taken to cover 0.2 nm², to match the calculated one, to ignore its neighbours and to trap each molecule that strikes it while it's empty. Desorption follows from that by detailed balance. “At once” marks a constant over kT/h, about 10¹³ s⁻¹, where this theory fails and no spread is given. A reaction's rate is how fast an unreacted site is converted for good, if that were its only reaction. A product can fall back until its by-product leaves, or until a further step uses it up, which is assumed to take a second. Only the time that a site spends unreacted is counted, so a rate can exceed that step's. A layer's group that leaves as a molecule counts as lost only once it's in the gas. An H atom that splits off an arriving molecule on a metal is assumed not to return. The rate includes the wait for a molecule, so it can't exceed the collisions, and methods that all reach that limit may still differ on the barrier. Tunnelling, other conformers and a weakly bound molecule's free gliding are left out, so the spread isn't the whole error. These are single steps on an ideal face, and not rates of growth.", "celsius": [150, 250, 350], "pressures_Pa": {"precursor": 10, "inhibitor": 100, "co-reactant": 100}}, "surfaces": {"Pt(111)": {"is": "bare Pt(111)", "work_function_eV": {"r²SCAN+rVV10": 5.82}}, "SiO₂": {"is": "amorphous SiO₂ with 4.1 OH per nm²", "note": "This is one patch of 1.5 nm² of one glass, whose sites differ from each other and from other patches'. It has strained small rings, and hollows about 5 Å deep.", "slab's_band_edges_from_the_vacuum_eV": {"r²SCAN+rVV10": {"highest_filled": -8.15, "lowest_empty": -1.93}, "HSE06-D3(BJ)": {"highest_filled": -9.09, "lowest_empty": -1.75}}}}, "precursor_on_the_clean_surfaces": {"Pt(111)": {"cell": "1.07 nm², 64 atoms before the gas, 3×3 k-points and 570 eV", "doubts": ["Some of these results are doubtful; see the notes after them."], "whole_molecule": {"held_by": "4 bonds between its Hf and the face's Pt and 3 bonds between its Cl and the face's Pt", "shortest_distances_Å": {"its Hf to the face's Pt": 2.53, "its Cl to the face's Pt": 2.42}, "its_most_stretched_bond": "Hf–Cl, by 9%", "bader_charge_of_the_bound_molecule_e": 0.16, "binding_energy_eV": {"r²SCAN+rVV10": -2.01, "rev-vdW-DF2": -1.49, "optB88-vdW": -1.52, "spread": "0.52 eV (26%)"}, "vibrations": "calculated", "desorption": {"log10_prefactor_per_second_at_250_C": 17.1, "log10_rate_constant_per_second": {"r²SCAN+rVV10": [-5.6, -1.2, 1.7], "rev-vdW-DF2": [0.6, 3.7, 5.9], "optB88-vdW": [0.3, 3.5, 5.7], "spread": [6.2, 4.9, 4.2]}}}, "fastest_reaction_by_r²SCAN+rVV10_at_250_C": {"equation": "HfCl₄ → HfCl₃* + Cl*", "doubts": ["Some of these results are doubtful; see the notes after them."], "sort": "scission of its Hf–Cl bond", "lengths_at_its_top_Å": {"Hf–Cl, parting": 3.19}, "bader_charge_of_the_gas's_atoms_at_its_end_e": 0.2, "reaction_energy_eV": {"r²SCAN+rVV10": -1.99, "rev-vdW-DF2": -1.45, "optB88-vdW": -1.47, "spread": "0.54 eV (27%)"}, "vibrations": "calculated", "log10_prefactor_per_second_at_250_C": 13.0, "notes_on_the_results": {"doubts": ["By r²SCAN+rVV10 at 250 °C its product mostly falls back, so its rate rests on the assumed further step, and would be higher if that is quicker, as when its parts move apart on the metal or one of them desorbs."]}}, "notes_on_the_results": {"doubts": ["The program warned of the electronic state or energy of the bound molecule (unconfirmed nonmagnetic state)."]}}, "SiO₂": {"cell": "1.45 nm², 101 atoms before the gas, 1×1 k-points and 540 eV", "whole_molecule": {"held_by": "2 bonds between its Hf and the face's O and 2 hydrogen bonds between its Cl and the face's H", "shortest_distances_Å": {"its Hf to the face's O": 2.32, "its Cl to the face's H": 2.36}, "its_most_stretched_bond": "Hf–Cl, by 6%", "bader_charge_of_the_bound_molecule_e": -0.04, "binding_energy_eV": {"r²SCAN+rVV10": -1.32, "rev-vdW-DF2": -1.03, "optB88-vdW": -1.28, "HSE06-D3(BJ)": -1.36, "ωB97M-V": -1.44, "spread": "0.41 eV (31%)"}, "vibrations": "calculated", "desorption": {"log10_prefactor_per_second_at_250_C": 17.4, "log10_rate_constant_per_second": {"r²SCAN+rVV10": [3.0, 5.7, 7.6], "rev-vdW-DF2": [6.4, 8.5, 9.9], "optB88-vdW": [3.5, 6.2, 8.0], "HSE06-D3(BJ)": [2.5, 5.4, 7.3], "ωB97M-V": [1.6, 4.6, 6.7], "spread": [4.8, 3.9, 3.2]}}}, "fastest_reaction_by_r²SCAN+rVV10_at_250_C": {"equation": "O–H* + HfCl₄ → O–HfCl₃* + HCl", "sort": "exchange of its Cl with the face's O–H", "lengths_at_its_top_Å": {"O–H, parting": 1.39, "H–Cl, forming": 1.43, "Hf–O, forming": 2.1}, "reaction_energy_with_the_by_product_in_the_gas_eV": {"r²SCAN+rVV10": -0.56, "rev-vdW-DF2": -0.43, "optB88-vdW": -0.59, "HSE06-D3(BJ)": -0.66, "ωB97M-V": -0.67, "spread": "0.24 eV (43%)"}, "desorption_barrier_of_the_by_product_eV": {"r²SCAN+rVV10": 0.5, "rev-vdW-DF2": 0.4, "optB88-vdW": 0.49, "HSE06-D3(BJ)": 0.43, "ωB97M-V": 0.49, "spread": "0.10 eV (20%)"}, "vibrations": "calculated", "log10_prefactor_per_second_at_250_C": 12.5}}}, "inhibitor_on_the_clean_surfaces": {"Pt(111)": {"cell": "1.07 nm², 64 atoms before the gas, 3×3 k-points and 570 eV", "doubts": ["Some of these results are doubtful; see the notes after them."], "whole_molecule": {"held_by": "1 bond between its O and the face's Pt", "shortest_distances_Å": {"its O to the face's Pt": 2.28}, "bader_charge_of_the_bound_molecule_e": 0.11, "binding_energy_eV": {"r²SCAN+rVV10": -0.83, "rev-vdW-DF2": -0.64, "optB88-vdW": -0.7, "spread": "0.19 eV (23%)"}, "vibrations": "calculated", "desorption": {"log10_prefactor_per_second_at_250_C": 16.4, "log10_rate_constant_per_second": {"r²SCAN+rVV10": [7.5, 9.3, 10.4], "rev-vdW-DF2": [9.8, 11.1, 11.9], "optB88-vdW": [9.1, 10.5, 11.5], "spread": [2.3, 1.8, 1.5]}}}, "fastest_reaction_by_r²SCAN+rVV10_at_250_C": {"equation": "EtOH → C₂H₅O* + H*, by C–H scission", "doubts": ["Some of these results are doubtful; see the notes after them."], "sort": "scission of one of its C–H bonds", "lengths_at_its_top_Å": {"C–H, parting": 1.54}, "bader_charge_of_the_gas's_atoms_at_its_end_e": 0.1, "vibrations": "calculated", "log10_prefactor_per_second_at_250_C": 13.2, "notes_on_the_results": {"doubts": ["By r²SCAN+rVV10 at 250 °C its H could return within a second, so its rate holds only if that H is carried off.", "Its reaction energy is that of a lower form of the product, to which no way was calculated."]}}, "other_reactions": [{"equation": "EtOH → OEt* + H*, by O–H scission", "doubts": ["Some of these results are doubtful; see the notes after them."], "notes_on_the_results": {"doubts": ["Its reaction energy is that of a lower form of the product, to which no way was calculated."]}}], "notes_on_the_results": {"doubts": ["The program warned of the electronic state or energy of the bound molecule (unconfirmed nonmagnetic state)."]}}, "SiO₂": {"cell": "1.45 nm², 101 atoms before the gas, 1×1 k-points and 540 eV", "whole_molecule": {"held_by": "1 hydrogen bond between its O and the face's H and 1 hydrogen bond between its H and the face's O", "shortest_distances_Å": {"its O to the face's H": 1.59, "its H to the face's O": 1.91}, "bader_charge_of_the_bound_molecule_e": 0.04, "binding_energy_eV": {"r²SCAN+rVV10": -1.0, "rev-vdW-DF2": -0.98, "optB88-vdW": -1.11, "HSE06-D3(BJ)": -1.01, "ωB97M-V": -0.96, "spread": "0.15 eV (15%)"}, "vibrations": "calculated", "desorption": {"log10_prefactor_per_second_at_250_C": 17.0, "log10_rate_constant_per_second": {"r²SCAN+rVV10": [6.3, 8.3, 9.7], "rev-vdW-DF2": [6.5, 8.5, 9.9], "optB88-vdW": [5.0, 7.3, 8.8], "HSE06-D3(BJ)": [6.1, 8.2, 9.6], "ωB97M-V": [6.7, 8.7, 10.0], "spread": [1.7, 1.4, 1.2]}}}, "fastest_reaction_by_r²SCAN+rVV10_at_250_C": {"equation": "OH* + EtOH → OEt* + H₂O", "doubts": ["Some of these results are doubtful; see the notes after them."], "sort": "condensation of its O–H with the face's O–H group", "lengths_at_its_top_Å": {"O–H, parting": 1.16, "Si–O, forming": 1.79, "H–O, forming": 1.18}, "reaction_energy_with_the_by_product_in_the_gas_eV": {"r²SCAN+rVV10": -0.16, "rev-vdW-DF2": -0.16, "optB88-vdW": -0.21, "HSE06-D3(BJ)": -0.16, "ωB97M-V": -0.19, "spread": "0.05 eV (31%)"}, "desorption_barrier_of_the_by_product_eV": "The products lie under 0.1 eV higher apart than where the path ended, which may be a strained state.", "vibrations": "calculated", "log10_prefactor_per_second_at_250_C": 11.5, "notes_on_the_results": {"doubts": ["A stretch of its way has no located saddle, and a higher one may lie there.", "One of its bonds parts where no saddle was located, so its saddle is that of another stage."]}}, "other_reactions": [{"equation": "EtOH → OEt* + H*, by O–H scission, opening one of the face's Si–O bonds", "notes_on_the_results": {"doubts": ["At 250 °C its product mostly falls back.", "A path with a saddle 0.37 eV lower was passed over, for its poorer product or its other stages."]}}]}}, "inhibitor_layers": {"Pt(111)": {"form": "a layer of C₂H₅O from EtOH, held by C–Pt bonds (EtOH → C₂H₅O* + ½ H₂)", "molecules_in_the_cell": 7, "molecules_per_nm2": 4.2, "height_Å": 4.1, "bonds_to_the_face": {"C–Pt": {"for_each_molecule": 1.0, "mean_Å": 2.08}}, "share_of_the_face_hidden_from_above": 0.84, "widest_opening_from_above_Å": 1.6, "widest_opening_with_one_missing_Å": 3.1, "energy_of_adding_the_first_eV": {"r²SCAN+rVV10": -0.68, "rev-vdW-DF2": -0.52, "optB88-vdW": -0.56, "spread": "0.16 eV (24%)"}, "loss_by_heat": {"equation": "C₂H₅O* → C₂H₄O + H*", "doubts": ["Some of these results are doubtful; see the notes after them."], "reaction_energy_with_the_by_product_in_the_gas_eV": {"r²SCAN+rVV10": 1.5, "rev-vdW-DF2": 1.33, "optB88-vdW": 1.42, "spread": "0.17 eV (11%)"}, "vibrations": "calculated", "log10_rate_per_molecule_per_second": {"r²SCAN+rVV10": [1.6, 4.5, 6.2], "rev-vdW-DF2": [3.5, 5.7, 7.0], "optB88-vdW": [2.6, 5.2, 6.8], "spread": [1.9, 1.2, 0.8]}, "notes_on_the_results": {"doubts": ["The layer is crowded, in that its weakest molecule gains up to 0.3 eV less than a lone one in r²SCAN+rVV10. Any one molecule's loss can relieve that, so a fast loss may only thin the layer."]}}, "loss_by_H₂O": {"equation": "C₂H₅O* + H₂O → EtOH + OH*", "doubts": ["Some of these results are doubtful; see the notes after them."], "reaction_energy_with_the_by_product_in_the_gas_eV": {"r²SCAN+rVV10": 0.98, "rev-vdW-DF2": 0.99, "optB88-vdW": 1.11, "spread": "0.13 eV (13%)"}, "vibrations": "calculated", "log10_rate_per_molecule_per_second": {"r²SCAN+rVV10": [-6.6, -4.9, -3.7], "rev-vdW-DF2": [-8.5, -6.4, -5.0], "optB88-vdW": [-9.1, -7.0, -5.5], "spread": [2.5, 2.1, 1.8]}, "notes_on_the_results": {"doubts": ["Another proposed path, which might be lower, came to nothing in DFT.", "The layer is crowded, in that its weakest molecule gains up to 0.3 eV less than a lone one in r²SCAN+rVV10. Any one molecule's loss can relieve that, so a fast loss may only thin the layer."]}}}, "SiO₂": {"form": "a layer of C₂H₅O from EtOH, held by O–Si bonds, in place of some of the face's OH (EtOH + OH* → C₂H₅O* + H₂O)", "molecules_in_the_cell": 5, "molecules_per_nm2": 3.4, "height_Å": 2.1, "bonds_to_the_face": {"O–Si": {"for_each_molecule": 1.0, "mean_Å": 1.61}}, "hydrogen_bonds": {"the face's O–H to its O": {"for_each_molecule": 0.2, "mean_Å": 2.04}}, "share_of_the_face_hidden_from_above": 0.62, "widest_opening_from_above_Å": 4.2, "widest_opening_with_one_missing_Å": 4.8, "face's_protons_left_in_the_cell": {"O–H": 1}, "energy_of_adding_the_first_eV": {"r²SCAN+rVV10": -0.2, "rev-vdW-DF2": -0.21, "optB88-vdW": -0.29, "HSE06-D3(BJ)": -0.23, "ωB97M-V": -0.24, "spread": "0.09 eV (45%)"}, "loss_by_heat": {"equation": "C₂H₅O* + H* → EtOH", "doubts": ["Some of these results are doubtful; see the notes after them."], "reaction_energy_with_the_by_product_in_the_gas_eV": {"r²SCAN+rVV10": 2.22, "rev-vdW-DF2": 2.04, "optB88-vdW": 2.22, "HSE06-D3(BJ)": 2.13, "ωB97M-V": 2.23, "spread": "0.19 eV (9%)"}, "vibrations": "calculated", "log10_rate_per_molecule_per_second": {"r²SCAN+rVV10": [-8.2, -3.4, -0.4], "rev-vdW-DF2": [-6.0, -1.8, 0.8], "optB88-vdW": [-8.2, -3.4, -0.2], "HSE06-D3(BJ)": [-7.1, -2.7, 0.0], "ωB97M-V": [-8.3, -3.6, -0.7], "spread": [2.3, 1.8, 1.5]}, "notes_on_the_results": {"doubts": ["Another proposed path, which might be lower, came to nothing in DFT.", "The step C₂H₅O* + H* → EtOH uses up a cell's 1 remaining acidic H, so by itself it can take at most 1 of its 5 molecules, and only thins the layer."]}}, "loss_by_H₂O": {"equation": "C₂H₅O* + H₂O → EtOH + OH*", "doubts": ["Some of these results are doubtful; see the notes after them."], "reaction_energy_with_the_by_product_in_the_gas_eV": {"r²SCAN+rVV10": 0.12, "rev-vdW-DF2": 0.15, "optB88-vdW": 0.23, "HSE06-D3(BJ)": 0.16, "ωB97M-V": 0.18, "spread": "0.11 eV (92%)"}, "vibrations": "calculated", "log10_rate_per_molecule_per_second": {"r²SCAN+rVV10": [-9.5, -7.3, -5.9], "rev-vdW-DF2": [-9.6, -7.4, -5.9], "optB88-vdW": [-9.4, -7.3, -5.8], "HSE06-D3(BJ)": [-11.0, -8.6, -6.9], "ωB97M-V": [-10.9, -8.4, -6.8], "spread": [1.6, 1.3, 1.1]}, "notes_on_the_results": {"doubts": ["Another proposed path, which might be lower, came to nothing in DFT."]}}, "notes_on_the_results": {"doubts": ["By r²SCAN+rVV10 this form wouldn't be taken up in 100 s at 100 Pa and then stay for a second, between 100 and 300 °C, so the layer may not form."]}}}, "precursor_on_a_full_layer": {"Pt(111)": {"note": "These take the layer as given, though r²SCAN+rVV10 doesn't show it to stay at 150 or 250 or 350 °C.", "cell": "1.67 nm², with 156 atoms in the slab and its layer, 2×2 k-points and a cutoff of 570 eV", "not_searched": ["The products of scission of its Hf–Cl bond didn't keep their bonds as DFT relaxed them."], "whole_molecule": {"held_by": "bonding of its Hf to an inhibitor's O, bonding of its Cl to the face's Pt and hydrogen bonding of its Cl to an inhibitor's H", "shortest_distances_Å": {"its Cl to the face's Pt": 2.64, "its Hf to an inhibitor's O": 2.23}, "height_of_its_Hf_above_the_undisturbed_layer's_highest_heavy_atom_Å": 1.3, "bader_charge_of_the_bound_molecule_e": 0.01, "binding_energy_eV": {"r²SCAN+rVV10": -1.66, "rev-vdW-DF2": -1.23, "optB88-vdW": -1.42, "spread": "0.43 eV (26%)"}, "vibrations": "estimated", "desorption": {"log10_prefactor_per_second_at_250_C": 17.2, "log10_rate_constant_per_second": {"r²SCAN+rVV10": [-1.8, 1.8, 4.3], "rev-vdW-DF2": [3.3, 6.0, 7.8], "optB88-vdW": [1.0, 4.1, 6.2], "spread": [5.1, 4.2, 3.5]}}}, "notes_on_the_results": {"doubts": ["The search met a form of the layer that lies 0.23 eV below the one that it was given, and its energies count from that."]}}, "SiO₂": "It wasn't calculated, since this layer isn't shown to stay at any of these temperatures, by any of the methods."}, "precursor_on_a_layer_with_one_molecule_missing": {"SiO₂": "It wasn't calculated, since this layer isn't shown to stay at any of these temperatures, by any of the methods."}, "comparison": {"about": "These are calculated steps on ideal slabs, and no forecast of whether or where a film grows, even where the methods agree. A rule that we built on such steps called 22 of 50 published cases of selective deposition rightly (44%), where always saying “no selectivity” gets 25. What follows comes from the same states as the rates above. The precursor's uptake is how often an empty site gains it for at least a second. Where the bound molecule stays that long, every collision is assumed to count, less any that a calculated saddle before that state turns back. Otherwise it's the collisions times the chance of its likeliest reaction that leaves its central atom there. It has a range where a product can fall back or carry that atom off, or where the whole molecule, if it ignored its neighbours, would fill most sites but leaves within a second, as the further step that uses that state up takes a second or no time. Where r²SCAN+rVV10 has a by-product leave within that second, its calculated exit is the further step, and gives no range. By our own criterion the inhibitor stays where a lone molecule takes the layer's form within 100 s at 100 Pa, and then can't return to the gas within a second. A form that loses an H to a metal, or an acidic one to a bare metallic nitride's N or a metal's adsorbed O (whose hop to the metal is assumed), stays instead unless it's over 0.2 eV uphill in free energy, with that H adsorbed or gone as H₂ at 0.1 Pa, and always where we lack the H's energy. The layer is then taken to be complete, unless heat removes one of its molecules, or takes one over the top of a scission on a metal (other than a β hydrogen's), within a second, which may only thin it, and the precursor then has no rate. Nor has it where a form that wouldn't last crosses such a top, or loses one of two fragments other than H, sooner than it returns to the gas. Otherwise, where no form stays the surface is taken to be clean, though a few molecules may still break there, and where only another form does, whose layer wasn't calculated, the precursor has no rate. A layer is full by our own cut-off on what a further molecule gains, and a missing molecule's site is as it was before the inhibitor came. Further bonds, cross-links and reactions of a molecule's leftover ligands are left out, and only a few sorts of loss were searched. A form that has given off a by-product is assumed not to return, though on a hydroxylated oxide it might, by taking a neighbouring OH's proton.", "the_inhibitor's_fate": {"Pt(111)": {"r²SCAN+rVV10": ["thins or decomposes", "thins or decomposes", "thins or decomposes"], "rev-vdW-DF2": ["thins or decomposes", "thins or decomposes", "thins or decomposes"], "optB88-vdW": ["thins or decomposes", "thins or decomposes", "thins or decomposes"]}, "SiO₂": {"r²SCAN+rVV10": ["reacts too slowly to stay", "reacts too slowly to stay", "reacts too slowly to stay"], "rev-vdW-DF2": ["reacts too slowly to stay", "reacts too slowly to stay", "reacts too slowly to stay"], "optB88-vdW": ["reacts too slowly to stay", "reacts too slowly to stay", "reacts too slowly to stay"], "HSE06-D3(BJ)": ["reacts too slowly to stay", "reacts too slowly to stay", "reacts too slowly to stay"], "ωB97M-V": ["reacts too slowly to stay", "reacts too slowly to stay", "reacts too slowly to stay"]}}, "log10_of_the_precursor's_uptake_on_Pt(111)_over_that_on_SiO₂": {"without the inhibitor": {"r²SCAN+rVV10": [0.0, 0.0, -0.9], "rev-vdW-DF2": [-0.3, "-2.8 to 0.4", "-4.3 to 1.0"], "optB88-vdW": [-0.3, "-3.1 to 0.0", "-5.1 to 0.1"], "spread": [0.3, 3.1, 4.2]}}, "at_250_C": {"the inhibitor": "By r²SCAN+rVV10, on Pt(111) the inhibitor thins or decomposes, and on SiO₂ it reacts too slowly to stay. On Pt(111) the layer's form lasts only if the H that it loses is carried off. On Pt(111) heat removes a better-held molecule of the layer in about 10^-4 s (C₂H₅O* → C₂H₄O + H*, +1.5 eV). What that leaves can differ from the calculated gap. On SiO₂ the inhibitor would react in about 10^2.5 s, so a longer dose or a slightly lower barrier would leave some of it.", "without the inhibitor": "By r²SCAN+rVV10, on Pt(111) the precursor binds by 2.0 eV and stays, and is assumed to be taken up at every collision, which is an upper limit, as any barrier on its way in is left out. On SiO₂ the precursor is taken up by reacting (O–H* + HfCl₄ → O–HfCl₃* + HCl), at about 10^4 s⁻¹. Its calculated uptake is within tenfold on the two by r²SCAN+rVV10, but left undecided between the two by rev-vdW-DF2 and optB88-vdW. It's over 1 s⁻¹ on both by all 3 methods."}}, "run_times": {"about": "Measured hours of all the calculations that this pair draws on, most of which other records share. A card is a GPU.", "programs": ["dft", "dft", "PET-MAD-S 1.6.0", "dft-python", "simple-dftd3 1.7"], "r²SCAN+rVV10": {"core_hours": 1863.55}, "rev-vdW-DF2": {"core_hours": 215.69}, "optB88-vdW": {"core_hours": 179.49}, "HSE06-D3(BJ)": {"core_hours": 0.42, "card_hours": 0.12}, "ωB97M-V": {"core_hours": 1.17, "card_hours": 0.24}, "searches, and other runs": {"core_hours": 604.07, "card_hours": 0.19}}}